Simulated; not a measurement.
{"series": "Core levels after a step on bare Pt(111): SiL₄ dissociates at its bond to L", "what_changes": "the ligand L", "about": "These values are gathered from the members' own records, and the series may have further members that aren't given here. A pair of members is compared in the methods that have both. The methods disagree on it if two put it in opposite orders, each by more than any stated margin, and it's otherwise too close to tell if one is within that margin. Signs are counted likewise. A percentage is null where the mean size is within the margin. Agreement between methods doesn't show that they're right.", "quantities": [{"quantity": "Si 2p3/2 binding energy from the Fermi level, in eV", "methods_and_checks": ["Plane-wave PAW DFT in VASP 6.6.1, as the difference of total energies with and without a core hole, corrected on a surface for the hole's periodic images. Each functional takes the same structure, which r²SCAN+rVV10 in our DFT code relaxed, mostly from a learned potential's proposal. Each element's binding energies are tied to one measured line, so the functionals' agreement on their size shows little, and it's their changes between members that test them. The runs have a frozen core, and on our test molecules r²SCAN's 2p shifts of Al, Si, P and S were on average 6 to 7% larger than all-electron PySCF's, by up to 0.6 eV, and some metals' were off by as large a share or more. A small shift whose initial- and final-state parts nearly cancel can be off by a larger one. A member with unlike atoms of an element gives the sort that its note names. Unless the quantity names an element, that atom can be of another element from one member to the next, as the one that binds comes first. Outside metals each face has its own zero, its vacuum level, so a change of binding energy between faces includes that of their potentials, and spectra wouldn't show it as it stands. Members can differ in their site and coverage, and their own records have the known errors."], "members": [{"member": "Cl", "note": "2p3/2 of Si in Cl3Si, bonded to 3 Cl, and to Pt of the surface; its own record has a doubt; its sort is unchecked against measurements", "r²SCAN": 101.42, "RPBE": 101.34, "PBEsol": 101.33}, {"member": "H", "note": "2p3/2 of Si in SiH3, bonded to 3 H, and to Pt of the surface; its own record has a doubt; its sort is unchecked against measurements", "r²SCAN": 98.99, "RPBE": 99.08, "PBEsol": 99.03}], "agreement": {"margin": 0.1, "all methods": {"on_each_member's_sign": {"agree": 2, "disagree": 0}, "on_each_pair's_order": {"agree": 1, "disagree": 0}}, "RPBE against r²SCAN": {"on_each_member's_sign": {"agree": 2, "disagree": 0}, "on_each_pair's_order": {"agree": 1, "disagree": 0}, "mean_difference": 0.005, "mean_absolute_difference_as_percent_of_the_mean_size": 0.1, "mean_absolute_difference_in_changes_between_members_as_percent_of_their_mean_size": 7.0}, "PBEsol against r²SCAN": {"on_each_member's_sign": {"agree": 2, "disagree": 0}, "on_each_pair's_order": {"agree": 1, "disagree": 0}, "mean_difference": -0.025, "mean_absolute_difference_as_percent_of_the_mean_size": 0.1, "mean_absolute_difference_in_changes_between_members_as_percent_of_their_mean_size": 5.3}}}, {"quantity": "shift from the substrate's own line, of a surface atom that the species has changed, in eV", "methods_and_checks": ["Plane-wave PAW DFT in VASP 6.6.1, as the difference of total energies with and without a core hole, corrected on a surface for the hole's periodic images. Each functional takes the same structure, which r²SCAN+rVV10 in our DFT code relaxed, mostly from a learned potential's proposal. Each element's binding energies are tied to one measured line, so the functionals' agreement on their size shows little, and it's their changes between members that test them. The runs have a frozen core, and on our test molecules r²SCAN's 2p shifts of Al, Si, P and S were on average 6 to 7% larger than all-electron PySCF's, by up to 0.6 eV, and some metals' were off by as large a share or more. A small shift whose initial- and final-state parts nearly cancel can be off by a larger one. A member with unlike atoms of an element gives the sort that its note names. Unless the quantity names an element, that atom can be of another element from one member to the next, as the one that binds comes first. Outside metals each face has its own zero, its vacuum level, so a change of binding energy between faces includes that of their potentials, and spectra wouldn't show it as it stands. Members can differ in their site and coverage, and their own records have the known errors."], "members": [{"member": "Cl", "note": "4f7/2 of surface Pt bonded to 9 Pt, and to Si of the species; its own record has a doubt; its sort is unchecked against measurements", "r²SCAN": 0.74, "RPBE": 0.64, "PBEsol": 0.59}, {"member": "H", "note": "4f7/2 of surface Pt bonded to 9 Pt, and to Si of the species; its own record has a doubt; its sort is unchecked against measurements", "r²SCAN": 0.43, "RPBE": 0.35, "PBEsol": 0.3}], "agreement": {"margin": 0.1, "all methods": {"on_each_member's_sign": {"agree": 2, "disagree": 0}, "on_each_pair's_order": {"agree": 1, "disagree": 0}}, "RPBE against r²SCAN": {"on_each_member's_sign": {"agree": 2, "disagree": 0}, "on_each_pair's_order": {"agree": 1, "disagree": 0}, "mean_difference": -0.09, "mean_absolute_difference_as_percent_of_the_mean_size": 15.4, "mean_absolute_difference_in_changes_between_members_as_percent_of_their_mean_size": 6.5}, "PBEsol against r²SCAN": {"on_each_member's_sign": {"agree": 2, "disagree": 0}, "on_each_pair's_order": {"agree": 1, "disagree": 0}, "mean_difference": -0.14, "mean_absolute_difference_as_percent_of_the_mean_size": 23.9, "mean_absolute_difference_in_changes_between_members_as_percent_of_their_mean_size": 6.5}}}]}